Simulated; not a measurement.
{"series": "Al(CH3)2ClI* → Al(CH3)ClI* + CH3*, on the clean faces of conductors", "what_changes": "the face", "about": "These values are gathered from the members' own records, and the series may have further members that aren't given here. A pair of members is compared in the methods that have both. The methods disagree on it if two put it in opposite orders, each by more than any stated margin, and it's otherwise too close to tell if one is within that margin. Signs are counted likewise. A percentage is null where the mean size is within the margin. Agreement between methods doesn't show that they're right.", "quantities": [{"quantity": "the reaction's energy, in eV", "methods_and_checks": ["Plane-wave PAW DFT. rev-vdW-DF2 made the structures and vibrations, from starts that learned potentials proposed, and r²SCAN+rVV10, optB88-vdW and RPBE are single points on those structures. optB88-vdW is close kin to rev-vdW-DF2, so their agreement shows little, and RPBE has no dispersion, so it binds large fragments too weakly. A star marks what is adsorbed. Each fragment is alone in its cell on a clean face, where a film that grows is crowded and rough. Energies are electronic, with no zero-point energy unless they say so. Against 9 binding energies of H, O and small molecules on Ru, Rh and Ir, derived from measurements, the mean absolute error was 0.33 eV (29% of the mean size) in rev-vdW-DF2, 0.49 (43%) in r²SCAN+rVV10, 0.33 (29%) in optB88-vdW and 0.29 (25%) in RPBE. In rev-vdW-DF2, all of them were too strong. RPBE's error is mostly that of NH₃ and two alkanes, which it binds too weakly or not at all. In rev-vdW-DF2, 7 differences between them of over 0.2 eV (0.61 on average) were 25% off, and 100% had the right sign. So rev-vdW-DF2 missed our pass mark (0.2 eV and 25%, with differences under 50% off and 85% right in sign). Trends between faces are barely tested. No measured case had a halogen, a precursor or a large ligand, or was on Mo or a compound. In all 26 whole reactions that were checked against tabulated enthalpies (of metal halides, carbonyls and RuO₄), all four methods put the way from the gaseous precursor to the film too far uphill, by a mean 1.6 to 1.9 eV a molecule (47% to 57% of the mean size). Their spread doesn't show this error, and how it's shared among the steps is unknown."], "members": [{"member": "Al₃Sc(111)", "rev-vdW-DF2": -0.39, "r²SCAN+rVV10": -0.46, "optB88-vdW": -0.3, "RPBE": -0.17}, {"member": "Al₃Ta(110)", "rev-vdW-DF2": -0.42, "r²SCAN+rVV10": -0.46, "optB88-vdW": -0.31, "RPBE": -0.25}, {"member": "Al₃Ti(110)", "rev-vdW-DF2": -0.32, "r²SCAN+rVV10": -0.36, "optB88-vdW": -0.21, "RPBE": -0.18}, {"member": "D0₂₃-ZrAl₃(110)", "rev-vdW-DF2": -0.44, "r²SCAN+rVV10": -0.44, "optB88-vdW": -0.33, "RPBE": -0.27}, {"member": "γ-TiAl(110)", "rev-vdW-DF2": -0.21, "r²SCAN+rVV10": -0.25, "optB88-vdW": -0.12, "RPBE": -0.08}, {"member": "η₂-CuAl(001)", "rev-vdW-DF2": -0.55, "r²SCAN+rVV10": -0.58, "optB88-vdW": -0.51, "RPBE": -0.5}, {"member": "θ-CuAl₂(001)", "rev-vdW-DF2": -0.27, "r²SCAN+rVV10": -0.17, "optB88-vdW": -0.27, "RPBE": -0.3}, {"member": "θ-CuAl₂(101)", "rev-vdW-DF2": -0.36, "r²SCAN+rVV10": -0.52, "optB88-vdW": -0.31, "RPBE": -0.25}], "agreement": {"margin": 0.05, "all methods but RPBE": {"on_each_member's_sign": {"agree": 8, "disagree": 0}, "on_each_pair's_order": {"agree": 16, "disagree": 4, "too_close_to_tell": 8}}, "all methods": {"on_each_member's_sign": {"agree": 8, "disagree": 0}, "on_each_pair's_order": {"agree": 14, "disagree": 5, "too_close_to_tell": 9}}, "r²SCAN+rVV10 against rev-vdW-DF2": {"on_each_member's_sign": {"agree": 8, "disagree": 0}, "on_each_pair's_order": {"agree": 19, "disagree": 3, "too_close_to_tell": 6}, "mean_difference": -0.035, "mean_absolute_difference_as_percent_of_the_mean_size": 16.2, "mean_absolute_difference_in_changes_between_members_as_percent_of_their_mean_size": 61.8}, "optB88-vdW against rev-vdW-DF2": {"on_each_member's_sign": {"agree": 8, "disagree": 0}, "on_each_pair's_order": {"agree": 17, "disagree": 0, "too_close_to_tell": 11}, "mean_difference": 0.075, "mean_absolute_difference_as_percent_of_the_mean_size": 20.3, "mean_absolute_difference_in_changes_between_members_as_percent_of_their_mean_size": 36.5}, "RPBE against rev-vdW-DF2": {"on_each_member's_sign": {"agree": 8, "disagree": 0}, "on_each_pair's_order": {"agree": 15, "disagree": 1, "too_close_to_tell": 12}, "mean_difference": 0.12, "mean_absolute_difference_as_percent_of_the_mean_size": 34.5, "mean_absolute_difference_in_changes_between_members_as_percent_of_their_mean_size": 71.3}}}, {"quantity": "the barrier, as the rise from the reactants to the highest of them, the top and the products, in eV", "methods_and_checks": ["Plane-wave PAW DFT. rev-vdW-DF2 made the structures and vibrations, from starts that learned potentials proposed, and r²SCAN+rVV10, optB88-vdW and RPBE are single points on those structures. optB88-vdW is close kin to rev-vdW-DF2, so their agreement shows little, and RPBE has no dispersion, so it binds large fragments too weakly. A star marks what is adsorbed. Each fragment is alone in its cell on a clean face, where a film that grows is crowded and rough. Energies are electronic, with no zero-point energy unless they say so. Against 15 barriers of small molecules on Ru, Rh, Ir and NiAl, derived from measurements (three are those of functionals that match molecular beams, one of them RPBE), the mean absolute error was 0.41 eV (46% of the mean size) in rev-vdW-DF2, 0.50 (55%) in r²SCAN+rVV10, 0.35 (39%) in optB88-vdW and 0.16 (18%) in RPBE. On average rev-vdW-DF2 put the 7 from the gas 0.56 eV (77%) too low, the 5 splittings on the surface 0.29 eV (31%) too low and the 3 recombinations 0.28 eV (22%) too high. In rev-vdW-DF2, 29 differences between them of over 0.2 eV (0.87 on average) were 58% off, and 86% had the right sign. So rev-vdW-DF2 missed our pass mark (0.2 eV and 25%, with differences under 50% off and 85% right in sign). RPBE met it. Trends between faces are barely tested. No measured case had a halogen, a precursor or a large ligand, or was on Mo or a silicide. In all 26 whole reactions that were checked against tabulated enthalpies (of metal halides, carbonyls and RuO₄), all four methods put the way from the gaseous precursor to the film too far uphill, by a mean 1.6 to 1.9 eV a molecule (47% to 57% of the mean size). Their spread doesn't show this error, and how it's shared among the steps is unknown."], "members": [{"member": "Al₃Sc(111)", "note": "The saddle's mode hardly changes the reacting Al–C distance, so it's mainly another motion, such as a turn, a slide or an approach to the slab. ", "rev-vdW-DF2": 1.03, "r²SCAN+rVV10": 1.01, "optB88-vdW": 1.08, "RPBE": 1.2}, {"member": "Al₃Ta(110)", "rev-vdW-DF2": 0.92, "r²SCAN+rVV10": 1.02, "optB88-vdW": 0.99, "RPBE": 1.13}, {"member": "Al₃Ti(110)", "note": "Further bonds part past its top.", "rev-vdW-DF2": 1.09, "r²SCAN+rVV10": 1.15, "optB88-vdW": 1.08, "RPBE": 0.99}, {"member": "D0₂₃-ZrAl₃(110)", "rev-vdW-DF2": 1.02, "r²SCAN+rVV10": 1.11, "optB88-vdW": 1.01, "RPBE": 0.99}, {"member": "γ-TiAl(110)", "rev-vdW-DF2": 1.15, "r²SCAN+rVV10": 1.21, "optB88-vdW": 1.16, "RPBE": 1.25}, {"member": "η₂-CuAl(001)", "rev-vdW-DF2": 0.91, "r²SCAN+rVV10": 0.9, "optB88-vdW": 0.96, "RPBE": 1.0}, {"member": "θ-CuAl₂(001)", "rev-vdW-DF2": 0.19, "r²SCAN+rVV10": 0.18, "optB88-vdW": 0.22, "RPBE": 0.39}, {"member": "θ-CuAl₂(101)", "rev-vdW-DF2": 0.77, "r²SCAN+rVV10": 0.82, "optB88-vdW": 0.73, "RPBE": 0.69}], "agreement": {"margin": 0.05, "all methods but RPBE": {"on_each_member's_sign": {"agree": 8, "disagree": 0}, "on_each_pair's_order": {"agree": 21, "disagree": 1, "too_close_to_tell": 6}}, "all methods": {"on_each_member's_sign": {"agree": 8, "disagree": 0}, "on_each_pair's_order": {"agree": 18, "disagree": 4, "too_close_to_tell": 6}}, "r²SCAN+rVV10 against rev-vdW-DF2": {"on_each_member's_sign": {"agree": 8, "disagree": 0}, "on_each_pair's_order": {"agree": 24, "disagree": 0, "too_close_to_tell": 4}, "mean_difference": 0.04, "mean_absolute_difference_as_percent_of_the_mean_size": 5.6, "mean_absolute_difference_in_changes_between_members_as_percent_of_their_mean_size": 17.8}, "optB88-vdW against rev-vdW-DF2": {"on_each_member's_sign": {"agree": 8, "disagree": 0}, "on_each_pair's_order": {"agree": 23, "disagree": 0, "too_close_to_tell": 5}, "mean_difference": 0.0187, "mean_absolute_difference_as_percent_of_the_mean_size": 3.8, "mean_absolute_difference_in_changes_between_members_as_percent_of_their_mean_size": 14.5}, "RPBE against rev-vdW-DF2": {"on_each_member's_sign": {"agree": 8, "disagree": 0}, "on_each_pair's_order": {"agree": 19, "disagree": 3, "too_close_to_tell": 6}, "mean_difference": 0.07, "mean_absolute_difference_as_percent_of_the_mean_size": 13.8, "mean_absolute_difference_in_changes_between_members_as_percent_of_their_mean_size": 47.6}}}]}